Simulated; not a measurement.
{"formula": "LaAg2CuF8", "space_group": "P-1", "property": "lattice thermal conductivity", "of": {"temperature_K": 300}, "method": {"name": "harmonic phonons by finite displacements in r²SCAN", "program": "Our DFT code for the forces and phonopy 4.13 for the interpolation, with our own scripts for the force constants and sums", "known_error": "In our tests of r²SCAN, 11 of 136 crystals with a measured structure had an imaginary mode, and in 7 crystals whose lowest mode was at 20i to 73i cm⁻¹, VASP's lay within 9 cm⁻¹ of it."}, "notes": ["The electrons are smeared by 0.15 eV, which weakens any anomaly that comes from the Fermi surface.", "The k-points can move a metal's low modes far: in our tests a denser mesh raised one by half in one metal, and made a large imaginary one real in another.", "The spectrum is that of this magnetic state, and weak moments that the real metal lacks could hide an instability.", "Wavevectors q are in the reciprocal axes of the conventional cell.", "The remaining notes are on the crystal's structure and ground state.", "Without a U, r²SCAN can turn an insulating oxide or halide with moments into a metal.", "r²SCAN can give a metal moments that are too large, or that the real one lacks, and can choose the wrong order."], "values": {"conductivity_W_per_m_K": null}, "structure": {"cell": {"a": 4.09, "b": 5.287, "c": 8.056, "alpha": 88.76, "beta": 89.77, "gamma": 87.23}, "sites": [["Ag", "2i", 0.4669, 0.4899, 0.2727], ["La", "1a", 0, 0, 0], ["Cu", "1b", 0, 0, 0.5], ["F", "2i", 0.0407, 0.3531, 0.8143], ["F", "2i", 0.0481, 0.1367, 0.288], ["F", "2i", 0.3591, 0.7601, 0.4723], ["F", "2i", 0.4995, 0.7683, 0.9421]], "relaxed_in": "r²SCAN", "starting_structure": "a calculated one from the Alexandria database"}, "ground_state": {"method": "r²SCAN", "program": "our DFT code", "energy_above_hull_meV_per_atom": 82, "magnetic_order": "ferrimagnetic", "kind_of_order_is_decided_in_this_method": false}, "notes_on_the_results": {"notes": ["No conductivity was calculated, since the Boltzmann equation needs every phonon to be real.", "There are imaginary modes at 3 of the 8 wavevectors that were calculated. The lowest calculated mode is 34i cm⁻¹ at q = (1/2, 0, 0). It has 47% of its kinetic energy on F, 33% on Cu and 20% on Ag. So in r²SCAN the crystal would distort at 0 K, but that functional can invent such a mode in a magnetic metal. In our test it gave a stable ferromagnet (hcp Co) a mode of about 250i cm⁻¹ in two codes, where PBEsol has a real one at 266 cm⁻¹.", "The remaining notes are on the crystal's structure and ground state.", "The ground state's Fermi level lies about 0.2 eV below a gap of about 1.2 eV, with 1 hole between them for every 12 atoms."]}, "run_times": {"this_property": ["Our DFT code, r²SCAN single point, 297 runs (spin-polarised): from 31 s (12 atoms, 384 k-points) to 8.7 min (24 atoms, 432 k-points) on 16 vCPUs, summing to 15 h.", "phonopy, phonon spectrum and thermal properties from given force constants (12 atoms): 3 s on 4 vCPUs (Intel Xeon).", "phonopy, phonon density of states from given force constants (12 atoms): 2 s on 4 vCPUs (Intel Xeon).", "Together these used 246 vCPU-hours."]}}